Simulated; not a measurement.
{"formula": "Tl2SnS3", "space_group": "C2/m", "property": "relaxed structure and ground state", "method": {"name": "r²SCAN0", "program": "dft", "in_general": "The crystal is relaxed with density functional theory in a plane-wave PAW code, using r²SCAN0, a hybrid of r²SCAN with a quarter of exact exchange, with spin. DFT starts from a learned potential's guess (PET-MAD or PET-OMat) where that lies near the starting structure, and from the starting structure too where the guess goes far. A few collinear magnetic orders are tried wherever a moment survives, and the relaxation keeps the starting symmetry unless such an order lowers it. All this is at 0 K, for perfectly ordered crystals, without zero-point energy, spin–orbit coupling, a Hubbard U or long-range dispersion forces. Here r²SCAN relaxes each crystal first and searches its magnetic orders. r²SCAN0 then relaxes it again on a coarser k-mesh, and its energy is corrected to the usual mesh by the change that r²SCAN shows between the two. In HSE06, where we tested it, that leaves an error of about 2 meV per atom in an insulator, and up to 20 in a metal. Where both functionals give a crystal no moments and a gap of over 0.15 eV, and r²SCAN shows that the coarser mesh displaces its structure, that is corrected in the same way.", "caveats": ["Spin–orbit coupling, which is left out, may narrow this gap. In our tests on 202 insulators with thallium, pooled over methods from PBE and r²SCAN to hybrids and G₀W₀, it took 0.15 eV off the gap in the median, and up to 1.0."]}, "structure": {"cell": {"a": 23.682, "b": 3.849, "c": 7.451, "beta": 91.9}, "sites": [["Tl", "4i", 0.0101, 0, 0.2514], ["Tl", "4i", 0.1584, 0, 0.7668], ["Sn", "4i", 0.3519, 0, 0.7354], ["S", "4i", 0.2119, 0, 0.2687], ["S", "4i", 0.411, 0, 0.488], ["S", "4i", 0.4125, 0, 0.9923]], "relaxed_in": "r²SCAN0", "starting_structure": "a measured one from the Crystallography Open Database", "before_relaxation": {"space_group": "C2/m", "cell": {"a": 23.052, "b": 3.837, "c": 7.386, "beta": 94.04}, "sites": [["Tl", "4i", 0.0059, 0, 0.2525], ["Tl", "4i", 0.1636, 0, 0.7875], ["Sn", "4i", 0.3509, 0, 0.7188], ["S", "4i", 0.2141, 0, 0.288], ["S", "4i", 0.4106, 0, 0.472], ["S", "4i", 0.413, 0, 0.9884]]}}, "values": {"volume_Å3_per_atom": 28.28, "density_g_per_cm3": 6.1, "formation_energy_eV_per_atom": -0.525, "band_gap_eV": 2.53, "least_direct_gap_eV": 2.56, "magnetic_order": "none"}, "measured": ["Measured at an unlisted temperature: a = 23.052 Å, b = 3.837 Å, c = 7.386 Å and β = 94.04° (Monatshefte für Chemie 115, 1133, 1984; COD 1540278). The relaxed volume is 4.2% larger. In the measured cell, the relaxed fractional coordinates put every atom within 0.19 Å of its measured place."], "notes_on_the_results": {"notes": ["Relaxed Tl₂SnS₃: space group C2/m, 12 atoms in the primitive cell, 28.28 Å³ per atom, 6.10 g/cm³", "Neighbours: Tl1 has 8 S at 3.25 to 3.55 Å and 4 Tl (1 at 3.75, 1 at 3.76 and 2 at 3.85 Å) [TlS₈ cube]. Tl2 has 6 S (2 at 3.13, 2 at 3.15 and 2 at 3.64 Å) [2 more S at 3.91 to 3.96 Å]. Sn has 4 S (2 at 2.35 and 2 at 2.45 Å) [SnS₄ tetrahedron, angles 104 to 112°]. S1 has 2 Sn at 2.45 Å (104° apart) and 2 Tl at 3.64 Å. S2 has 1 Sn at 2.35 Å and 6 Tl (2 at 3.13, 2 at 3.27 and 2 at 3.55 Å). S3 has 1 Sn at 2.35 Å and 6 Tl (2 at 3.15, 2 at 3.25 and 2 at 3.53 Å). The shortest Tl–Sn distance is 3.79 Å and Sn–Sn 3.85 Å.", "The strongest bonds, judged by their lengths, form layers, and the shortest contact between those is Tl–S at 3.64 Å.", "Formation energy: −0.525 eV per atom, from hcp Tl (space group P6_3/mmc), grey Sn (space group Fd-3m) and orthorhombic S₈ (space group Fddd).", "Magnetism: no moments.", "r²SCAN had relaxed the crystal to 28.29 Å³ per atom.", "Band gap (r²SCAN0): 2.53 eV, indirect, from Γ to the zone-boundary point k = (0.5, 0.5, 0). The least direct gap is 2.56 eV, at Γ. Spin–orbit coupling, which is left out, may narrow this gap. In our tests on 202 insulators with thallium, pooled over methods from PBE and r²SCAN to hybrids and G₀W₀, it took 0.15 eV off the gap in the median, and up to 1.0. On this structure r²SCAN's gap is 1.33 eV, and direct. Here k is in the reciprocal axes of the conventional cell."]}, "run_times": {"this_calculation": ["r²SCAN single point, 2 runs (12 atoms): 5 s (25 k-points) and 9 s (36 k-points, spin-polarised) on 4 vCPUs (AMD EPYC).", "r²SCAN single point (12 atoms, 160 k-points): 7 s on 16 vCPUs (Intel Xeon).", "r²SCAN relaxation, 3 runs (12 atoms): from 4 s (36 k-points, 2 steps) to 21 s (36 k-points, 11 steps) on 16 vCPUs, summing to 32 s.", "r²SCAN0 relaxation (12 atoms, 25 k-points, 13 steps): 5.0 min on 16 vCPUs (Intel Xeon).", "r²SCAN single point with band energies (12 atoms, 36 k-points, bands at 75 k-points): 8 s on 16 vCPUs (AMD EPYC).", "r²SCAN single point with band energies, 2 runs (12 atoms, 36 k-points): 6 s (bands at 13 k-points) and 6 s (bands at 15 k-points) on 4 vCPUs (AMD EPYC).", "r²SCAN0 single point with band energies (12 atoms, 64 k-points, bands at 4 k-points): 46 s on 16 vCPUs (AMD EPYC).", "Together these used 1.8 vCPU-hours."]}}